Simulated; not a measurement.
{"series": "Core levels of the products of the adsorption of CO on the hydroxylated (100) faces of Si and Ge", "what_changes": "the share of Ge", "about": "These values are gathered from the members' own records, and the series may have further members that aren't given here. A pair of members is compared in the methods that have both. The methods disagree on it if two put it in opposite orders, each by more than any stated margin, and it's otherwise too close to tell if one is within that margin. Signs are counted likewise. A percentage is null where the mean size is within the margin. Agreement between methods doesn't show that they're right.", "quantities": [{"quantity": "C 1s binding energy from the clean face's vacuum level, in eV", "methods_and_checks": ["Plane-wave PAW DFT in VASP 6.6.1, as the difference of total energies with and without a core hole, corrected on a surface for the hole's periodic images. Each functional takes the same structure, which r²SCAN+rVV10 in our DFT code relaxed, mostly from a learned potential's proposal. Each element's binding energies are tied to one measured line, so the functionals' agreement on their size shows little, and it's their changes between members that test them. The runs have a frozen core, and on our test molecules r²SCAN's 2p shifts of Al, Si, P and S were on average 6 to 7% larger than all-electron PySCF's, by up to 0.6 eV, and some metals' were off by as large a share or more. A small shift whose initial- and final-state parts nearly cancel can be off by a larger one. A member with unlike atoms of an element gives the sort that its note names. Unless the quantity names an element, that atom can be of another element from one member to the next, as the one that binds comes first. Outside metals each face has its own zero, its vacuum level, so a change of binding energy between faces includes that of their potentials, and spectra wouldn't show it as it stands. Members can differ in their site and coverage, and their own records have the known errors."], "members": [{"member": "Si(100)-(2×1), with one OH and one H on each dimer, and every OH on the same side of the row", "note": "1s of C in CO, bonded to O, and to 2 Si of the surface; its own record has a doubt. Its energy was slow to settle, probably as electrons drifted into a level that the hole pulls down, so every functional's value may include some or all of that transfer.", "r²SCAN": 289.77, "HSE06": 290.07, "PBEsol": 289.83}, {"member": "Si₀.₅Ge₀.₅(100), with OH on each dimer's Si and H on its Ge, on alternate sides of the row", "note": "1s of C in CO, bonded to O, and to Si and Ge of the surface; its own record has a doubt. Its energy was slow to settle, probably as electrons drifted into a level that the hole pulls down, so every functional's value may include some or all of that transfer.", "r²SCAN": 289.81, "HSE06": 290.1, "PBEsol": 289.86}, {"member": "Ge(100)-(2×1), with one OH and one H on each dimer, and every OH on the same side of the row", "note": "1s of C in CHO, bonded to H and O, and to O of the surface; its own record has a doubt. Its energy was slow to settle, probably as electrons drifted into a level that the hole pulls down, so every functional's value may include some or all of that transfer.", "r²SCAN": 292.76, "HSE06": 293.13, "PBEsol": 292.5}], "agreement": {"margin": 0.1, "all methods": {"on_each_member's_sign": {"agree": 3, "disagree": 0}, "on_each_pair's_order": {"agree": 2, "disagree": 0, "too_close_to_tell": 1}}, "HSE06 against r²SCAN": {"on_each_member's_sign": {"agree": 3, "disagree": 0}, "on_each_pair's_order": {"agree": 2, "disagree": 0, "too_close_to_tell": 1}, "mean_difference": 0.32, "mean_absolute_difference_as_percent_of_the_mean_size": 0.1, "mean_absolute_difference_in_changes_between_members_as_percent_of_their_mean_size": 2.7}, "PBEsol against r²SCAN": {"on_each_member's_sign": {"agree": 3, "disagree": 0}, "on_each_pair's_order": {"agree": 2, "disagree": 0, "too_close_to_tell": 1}, "mean_difference": -0.05, "mean_absolute_difference_as_percent_of_the_mean_size": 0.0, "mean_absolute_difference_in_changes_between_members_as_percent_of_their_mean_size": 10.7}}}, {"quantity": "shift from free CO's C bonded to O, in eV", "methods_and_checks": ["Plane-wave PAW DFT in VASP 6.6.1, as the difference of total energies with and without a core hole, corrected on a surface for the hole's periodic images. Each functional takes the same structure, which r²SCAN+rVV10 in our DFT code relaxed, mostly from a learned potential's proposal. Each element's binding energies are tied to one measured line, so the functionals' agreement on their size shows little, and it's their changes between members that test them. The runs have a frozen core, and on our test molecules r²SCAN's 2p shifts of Al, Si, P and S were on average 6 to 7% larger than all-electron PySCF's, by up to 0.6 eV, and some metals' were off by as large a share or more. A small shift whose initial- and final-state parts nearly cancel can be off by a larger one. A member with unlike atoms of an element gives the sort that its note names. Unless the quantity names an element, that atom can be of another element from one member to the next, as the one that binds comes first. Outside metals each face has its own zero, its vacuum level, so a change of binding energy between faces includes that of their potentials, and spectra wouldn't show it as it stands. Members can differ in their site and coverage, and their own records have the known errors."], "members": [{"member": "Si(100)-(2×1), with one OH and one H on each dimer, and every OH on the same side of the row", "note": "1s of C in CO, bonded to O, and to 2 Si of the surface; counted from free CO's C bonded to O; its own record has a doubt. Its energy was slow to settle, probably as electrons drifted into a level that the hole pulls down, so every functional's value may include some or all of that transfer.", "r²SCAN": -6.57, "HSE06": -6.44, "PBEsol": -6.56}, {"member": "Si₀.₅Ge₀.₅(100), with OH on each dimer's Si and H on its Ge, on alternate sides of the row", "note": "1s of C in CO, bonded to O, and to Si and Ge of the surface; counted from free CO's C bonded to O; its own record has a doubt. Its energy was slow to settle, probably as electrons drifted into a level that the hole pulls down, so every functional's value may include some or all of that transfer.", "r²SCAN": -6.53, "HSE06": -6.41, "PBEsol": -6.53}, {"member": "Ge(100)-(2×1), with one OH and one H on each dimer, and every OH on the same side of the row", "note": "1s of C in CHO, bonded to H and O, and to O of the surface; counted from free CO's C bonded to O; its own record has a doubt. Its energy was slow to settle, probably as electrons drifted into a level that the hole pulls down, so every functional's value may include some or all of that transfer.", "r²SCAN": -3.58, "HSE06": -3.39, "PBEsol": -3.89}], "agreement": {"margin": 0.1, "all methods": {"on_each_member's_sign": {"agree": 3, "disagree": 0}, "on_each_pair's_order": {"agree": 2, "disagree": 0, "too_close_to_tell": 1}}, "HSE06 against r²SCAN": {"on_each_member's_sign": {"agree": 3, "disagree": 0}, "on_each_pair's_order": {"agree": 2, "disagree": 0, "too_close_to_tell": 1}, "mean_difference": 0.147, "mean_absolute_difference_as_percent_of_the_mean_size": 2.6, "mean_absolute_difference_in_changes_between_members_as_percent_of_their_mean_size": 2.3}, "PBEsol against r²SCAN": {"on_each_member's_sign": {"agree": 3, "disagree": 0}, "on_each_pair's_order": {"agree": 2, "disagree": 0, "too_close_to_tell": 1}, "mean_difference": -0.1, "mean_absolute_difference_as_percent_of_the_mean_size": 1.9, "mean_absolute_difference_in_changes_between_members_as_percent_of_their_mean_size": 10.7}}}, {"quantity": "O 1s binding energy from the clean face's vacuum level, in eV", "methods_and_checks": ["Plane-wave PAW DFT in VASP 6.6.1, as the difference of total energies with and without a core hole, corrected on a surface for the hole's periodic images. Each functional takes the same structure, which r²SCAN+rVV10 in our DFT code relaxed, mostly from a learned potential's proposal. Each element's binding energies are tied to one measured line, so the functionals' agreement on their size shows little, and it's their changes between members that test them. The runs have a frozen core, and on our test molecules r²SCAN's 2p shifts of Al, Si, P and S were on average 6 to 7% larger than all-electron PySCF's, by up to 0.6 eV, and some metals' were off by as large a share or more. A small shift whose initial- and final-state parts nearly cancel can be off by a larger one. A member with unlike atoms of an element gives the sort that its note names. Unless the quantity names an element, that atom can be of another element from one member to the next, as the one that binds comes first. Outside metals each face has its own zero, its vacuum level, so a change of binding energy between faces includes that of their potentials, and spectra wouldn't show it as it stands. Members can differ in their site and coverage, and their own records have the known errors."], "members": [{"member": "Si(100)-(2×1), with one OH and one H on each dimer, and every OH on the same side of the row", "note": "1s of O in CO, bonded to C; its own record has a doubt. Its energy was slow to settle, probably as electrons drifted into a level that the hole pulls down, so every functional's value may include some or all of that transfer.", "r²SCAN": 535.34, "HSE06": 535.41, "PBEsol": 535.37}, {"member": "Si₀.₅Ge₀.₅(100), with OH on each dimer's Si and H on its Ge, on alternate sides of the row", "note": "1s of O in CO, bonded to C; its own record has a doubt. Its energy was slow to settle, probably as electrons drifted into a level that the hole pulls down, so every functional's value may include some or all of that transfer.", "r²SCAN": 535.39, "HSE06": 535.44, "PBEsol": 535.41}, {"member": "Ge(100)-(2×1), with one OH and one H on each dimer, and every OH on the same side of the row", "note": "1s of O in CHO, bonded to C, and to Ge of the surface", "r²SCAN": 537.12, "HSE06": 537.12, "PBEsol": 537.14}], "agreement": {"margin": 0.1, "all methods": {"on_each_member's_sign": {"agree": 3, "disagree": 0}, "on_each_pair's_order": {"agree": 2, "disagree": 0, "too_close_to_tell": 1}}, "HSE06 against r²SCAN": {"on_each_member's_sign": {"agree": 3, "disagree": 0}, "on_each_pair's_order": {"agree": 2, "disagree": 0, "too_close_to_tell": 1}, "mean_difference": 0.04, "mean_absolute_difference_as_percent_of_the_mean_size": 0.0, "mean_absolute_difference_in_changes_between_members_as_percent_of_their_mean_size": 3.9}, "PBEsol against r²SCAN": {"on_each_member's_sign": {"agree": 3, "disagree": 0}, "on_each_pair's_order": {"agree": 2, "disagree": 0, "too_close_to_tell": 1}, "mean_difference": 0.0233, "mean_absolute_difference_as_percent_of_the_mean_size": 0.0, "mean_absolute_difference_in_changes_between_members_as_percent_of_their_mean_size": 0.6}}}, {"quantity": "shift from free CO's O bonded to C, in eV", "methods_and_checks": ["Plane-wave PAW DFT in VASP 6.6.1, as the difference of total energies with and without a core hole, corrected on a surface for the hole's periodic images. Each functional takes the same structure, which r²SCAN+rVV10 in our DFT code relaxed, mostly from a learned potential's proposal. Each element's binding energies are tied to one measured line, so the functionals' agreement on their size shows little, and it's their changes between members that test them. The runs have a frozen core, and on our test molecules r²SCAN's 2p shifts of Al, Si, P and S were on average 6 to 7% larger than all-electron PySCF's, by up to 0.6 eV, and some metals' were off by as large a share or more. A small shift whose initial- and final-state parts nearly cancel can be off by a larger one. A member with unlike atoms of an element gives the sort that its note names. Unless the quantity names an element, that atom can be of another element from one member to the next, as the one that binds comes first. Outside metals each face has its own zero, its vacuum level, so a change of binding energy between faces includes that of their potentials, and spectra wouldn't show it as it stands. Members can differ in their site and coverage, and their own records have the known errors."], "members": [{"member": "Si(100)-(2×1), with one OH and one H on each dimer, and every OH on the same side of the row", "note": "1s of O in CO, bonded to C; counted from free CO's O bonded to C; its own record has a doubt. Its energy was slow to settle, probably as electrons drifted into a level that the hole pulls down, so every functional's value may include some or all of that transfer.", "r²SCAN": -7.31, "HSE06": -7.19, "PBEsol": -7.37}, {"member": "Si₀.₅Ge₀.₅(100), with OH on each dimer's Si and H on its Ge, on alternate sides of the row", "note": "1s of O in CO, bonded to C; counted from free CO's O bonded to C; its own record has a doubt. Its energy was slow to settle, probably as electrons drifted into a level that the hole pulls down, so every functional's value may include some or all of that transfer.", "r²SCAN": -7.26, "HSE06": -7.16, "PBEsol": -7.33}, {"member": "Ge(100)-(2×1), with one OH and one H on each dimer, and every OH on the same side of the row", "note": "1s of O in CHO, bonded to C, and to Ge of the surface; counted from free CO's O bonded to C", "r²SCAN": -5.53, "HSE06": -5.49, "PBEsol": -5.61}], "agreement": {"margin": 0.1, "all methods": {"on_each_member's_sign": {"agree": 3, "disagree": 0}, "on_each_pair's_order": {"agree": 2, "disagree": 0, "too_close_to_tell": 1}}, "HSE06 against r²SCAN": {"on_each_member's_sign": {"agree": 3, "disagree": 0}, "on_each_pair's_order": {"agree": 2, "disagree": 0, "too_close_to_tell": 1}, "mean_difference": 0.0867, "mean_absolute_difference_as_percent_of_the_mean_size": 1.3, "mean_absolute_difference_in_changes_between_members_as_percent_of_their_mean_size": 4.5}, "PBEsol against r²SCAN": {"on_each_member's_sign": {"agree": 3, "disagree": 0}, "on_each_pair's_order": {"agree": 2, "disagree": 0, "too_close_to_tell": 1}, "mean_difference": -0.07, "mean_absolute_difference_as_percent_of_the_mean_size": 1.0, "mean_absolute_difference_in_changes_between_members_as_percent_of_their_mean_size": 1.1}}}, {"quantity": "shift from the substrate's own line, of a surface atom that the species has changed, in eV", "methods_and_checks": ["Plane-wave PAW DFT in VASP 6.6.1, as the difference of total energies with and without a core hole, corrected on a surface for the hole's periodic images. Each functional takes the same structure, which r²SCAN+rVV10 in our DFT code relaxed, mostly from a learned potential's proposal. Each element's binding energies are tied to one measured line, so the functionals' agreement on their size shows little, and it's their changes between members that test them. The runs have a frozen core, and on our test molecules r²SCAN's 2p shifts of Al, Si, P and S were on average 6 to 7% larger than all-electron PySCF's, by up to 0.6 eV, and some metals' were off by as large a share or more. A small shift whose initial- and final-state parts nearly cancel can be off by a larger one. A member with unlike atoms of an element gives the sort that its note names. Unless the quantity names an element, that atom can be of another element from one member to the next, as the one that binds comes first. Outside metals each face has its own zero, its vacuum level, so a change of binding energy between faces includes that of their potentials, and spectra wouldn't show it as it stands. Members can differ in their site and coverage, and their own records have the known errors."], "members": [{"member": "Si(100)-(2×1), with one OH and one H on each dimer, and every OH on the same side of the row", "note": "2p3/2 of surface Si bonded to H and 2 Si, and to C of the species", "r²SCAN": 0.35, "HSE06": 0.35, "PBEsol": 0.27}, {"member": "Si₀.₅Ge₀.₅(100), with OH on each dimer's Si and H on its Ge, on alternate sides of the row", "note": "2p3/2 of surface Si bonded to O, Si and Ge, and to C of the species", "r²SCAN": 0.85, "HSE06": 0.85, "PBEsol": 0.73}, {"member": "Ge(100)-(2×1), with one OH and one H on each dimer, and every OH on the same side of the row", "note": "3d5/2 of surface Ge bonded to 3 Ge, and to O of the species", "r²SCAN": 0.69, "HSE06": 0.72, "PBEsol": 0.63}], "agreement": {"margin": 0.1, "all methods": {"on_each_member's_sign": {"agree": 3, "disagree": 0}, "on_each_pair's_order": {"agree": 2, "disagree": 0, "too_close_to_tell": 1}}, "HSE06 against r²SCAN": {"on_each_member's_sign": {"agree": 3, "disagree": 0}, "on_each_pair's_order": {"agree": 3, "disagree": 0}, "mean_difference": 0.01, "mean_absolute_difference_as_percent_of_the_mean_size": 1.6, "mean_absolute_difference_in_changes_between_members_as_percent_of_their_mean_size": 6.0}, "PBEsol against r²SCAN": {"on_each_member's_sign": {"agree": 3, "disagree": 0}, "on_each_pair's_order": {"agree": 2, "disagree": 0, "too_close_to_tell": 1}, "mean_difference": -0.0867, "mean_absolute_difference_as_percent_of_the_mean_size": 13.8, "mean_absolute_difference_in_changes_between_members_as_percent_of_their_mean_size": 12.0}}}]}